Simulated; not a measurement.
{"series": "Hf0.5Zr0.5O2 with 2n La on cation sites, n Ge on cation sites and n anion vacancies, in a cell of 32 formula units, stress-free", "what_changes": "the number n", "about": "These values are gathered from the members' own records, and the series may have further members that aren't given here. A pair of members is compared in the methods that have both. The methods disagree on it if two put it in opposite orders, each by more than any stated margin, and it's otherwise too close to tell if one is within that margin. Signs are counted likewise. A percentage is null where the mean size is within the margin. Agreement between methods doesn't show that they're right.", "quantities": [{"quantity": "the monoclinic (P2₁/c) phase's energy over the polar phase's, in meV per formula unit", "methods_and_checks": ["DFT, from structures that the learned potential PET-MAD proposed. Each semilocal functional has its own relaxations, and any other method is a single point on those of r²SCAN+rVV10. The nearest checks against measurements follow, for r²SCAN+rVV10. The tetragonal phase's energy over the monoclinic's at 0 K, against the heats of that change in hot HfO2 and ZrO2: 28% too high on 2 values (mark 30%); the change is 98% off. This missed our marks. Whether the dopants with which one lab found a high remanent polarisation (Y, La, Sr, Ba, Nd, Sm and Er) favour polar over monoclinic HfO2, at 6.25%, more than those with a low one (Al, Ga, In, Mg, Co and Ni): 42 of 42 pairs go the right way. This met our marks. The order within either group wasn't tested. Which way HfO2's phases move with more Y, Sr, Ba, Mg or Ce, against experiment: 5 of 6 go the right way. This met our marks. The wrong one is Mg's."], "members": [{"member": "n = 0 (Hf16Zr16O64)", "r²SCAN+rVV10": -38.9, "r²SCAN": -55.7, "PBEsol": -56.4, "LDA": -44.2, "HSE06": -65.6}, {"member": "n = 1 (Zr15Hf14La2GeO63)", "r²SCAN+rVV10": -16.9, "r²SCAN": -29.0, "PBEsol": -30.6, "LDA": -21.3, "HSE06": -35.8}, {"member": "n = 2 (Hf13Zr13La4Ge2O62)", "r²SCAN": 7.3, "PBEsol": 1.2, "LDA": 7.7, "HSE06": 3.3}]}, {"quantity": "the tetragonal (P4₂/nmc) phase's energy over the polar phase's, in meV per formula unit", "methods_and_checks": ["DFT, from structures that the learned potential PET-MAD proposed. Each semilocal functional has its own relaxations, and any other method is a single point on those of r²SCAN+rVV10. The nearest checks against measurements follow, for r²SCAN+rVV10. The tetragonal phase's energy over the monoclinic's at 0 K, against the heats of that change in hot HfO2 and ZrO2: 28% too high on 2 values (mark 30%); the change is 98% off. This missed our marks. Whether the dopants with which one lab found a high remanent polarisation (Y, La, Sr, Ba, Nd, Sm and Er) favour polar over monoclinic HfO2, at 6.25%, more than those with a low one (Al, Ga, In, Mg, Co and Ni): 42 of 42 pairs go the right way. This met our marks. The order within either group wasn't tested. Which way HfO2's phases move with more Y, Sr, Ba, Mg or Ce, against experiment: 5 of 6 go the right way. This met our marks. The wrong one is Mg's."], "members": [{"member": "n = 0 (Hf16Zr16O64)", "r²SCAN+rVV10": 53.9, "r²SCAN": 56.4, "PBEsol": 50.5, "LDA": 39.2, "HSE06": 54.2}, {"member": "n = 1 (Zr15Hf14La2GeO63)", "r²SCAN+rVV10": -16.7, "r²SCAN": -10.1, "PBEsol": -15.5, "LDA": -30.1, "HSE06": -11.4}, {"member": "n = 2 (Hf13Zr13La4Ge2O62)", "note": "Its own record lists a doubt. The cell that is listed as tetragonal is so only on average. It has distorted with the cell's own period, and only 56% of the Hf and Zr that could have eight bonds keep them. An undistorted tetragonal phase would lie higher. In r²SCAN, the tetragonal phase distorted past our own limits for counting it as that phase.", "PBEsol": -28.4, "LDA": -39.2, "HSE06": -24.7}]}, {"quantity": "the polar phase's gap, in eV", "methods_and_checks": ["DFT, from structures that the learned potential PET-MAD proposed. Each semilocal functional has its own relaxations, and any other method is a single point on those of r²SCAN+rVV10. The gap counts a defect's level. The nearest checks against measurements follow. The HSE06 gap, against a film of Hf0.5Zr0.5O2: 6% too high on 1 value (mark 10%). This met our marks."], "members": [{"member": "n = 0 (Hf16Zr16O64)", "r²SCAN+rVV10": 4.58, "r²SCAN": 4.58, "PBEsol": 4.03, "LDA": 4.05, "HSE06": 5.72}, {"member": "n = 1 (Zr15Hf14La2GeO63)", "r²SCAN+rVV10": 3.76, "r²SCAN": 3.79, "PBEsol": 3.17, "LDA": 3.17, "HSE06": 4.9}, {"member": "n = 2 (Hf13Zr13La4Ge2O62)", "r²SCAN+rVV10": 4.19, "r²SCAN": 4.21, "PBEsol": 3.53, "LDA": 3.55, "HSE06": 5.33}], "agreement": {"margin": 0.03, "all methods": {"on_each_member's_sign": {"agree": 3, "disagree": 0}, "on_each_pair's_order": {"agree": 3, "disagree": 0}}, "r²SCAN against r²SCAN+rVV10": {"on_each_member's_sign": {"agree": 3, "disagree": 0}, "on_each_pair's_order": {"agree": 3, "disagree": 0}, "mean_difference": 0.0167, "mean_absolute_difference_as_percent_of_the_mean_size": 0.4, "mean_absolute_difference_in_changes_between_members_as_percent_of_their_mean_size": 3.7}, "PBEsol against r²SCAN+rVV10": {"on_each_member's_sign": {"agree": 3, "disagree": 0}, "on_each_pair's_order": {"agree": 3, "disagree": 0}, "mean_difference": -0.6, "mean_absolute_difference_as_percent_of_the_mean_size": 14.4, "mean_absolute_difference_in_changes_between_members_as_percent_of_their_mean_size": 13.4}, "LDA against r²SCAN+rVV10": {"on_each_member's_sign": {"agree": 3, "disagree": 0}, "on_each_pair's_order": {"agree": 3, "disagree": 0}, "mean_difference": -0.587, "mean_absolute_difference_as_percent_of_the_mean_size": 14.0, "mean_absolute_difference_in_changes_between_members_as_percent_of_their_mean_size": 13.4}, "HSE06 against r²SCAN+rVV10": {"on_each_member's_sign": {"agree": 3, "disagree": 0}, "on_each_pair's_order": {"agree": 3, "disagree": 0}, "mean_difference": 1.14, "mean_absolute_difference_as_percent_of_the_mean_size": 27.3, "mean_absolute_difference_in_changes_between_members_as_percent_of_their_mean_size": 0.0}}}, {"quantity": "the barrier to uniform reversal by the tetragonal structure, in meV per formula unit", "methods_and_checks": ["DFT, from structures that the learned potential PET-MAD proposed. Each semilocal functional has its own relaxations, and any other method is a single point on those of r²SCAN+rVV10. A barrier is its top over the starting state, so it leaves out the larger climb from any lower structure on the way. Barriers have no measured values. The nearest checks against measurements follow, for r²SCAN+rVV10. The steepest slope of a uniform reversal's energy against its polarisation, on the route where it's least, against the coercive fields along c of (111) HfO2 films with Ce, Y or Zr: 7.7 times as large on 5 values (mark 50%). This missed our marks. Films switch by nuclei and moving walls."], "members": [{"member": "n = 0 (Hf16Zr16O64)", "r²SCAN+rVV10": 62.2, "r²SCAN": 61.1, "PBEsol": 59.2, "LDA": 56.9, "HSE06": 59.4}, {"member": "n = 1 (Zr15Hf14La2GeO63)", "note": "Its own record lists a doubt. On the route by the tetragonal structure, in r²SCAN+rVV10, r²SCAN, PBEsol and LDA, an atom ends on another site than its own, as when it fills a vacancy. That hop is part of the route's energies and of the charge that it moves.", "r²SCAN+rVV10": 34.4, "r²SCAN": 36.0, "PBEsol": 33.2, "LDA": 28.6, "HSE06": 36.8}, {"member": "n = 2 (Hf13Zr13La4Ge2O62)", "note": "No value, as the reversed state relaxed to a structure nearer to the tetragonal phase."}], "agreement": {"margin": 2.0, "all methods": {"on_each_member's_sign": {"agree": 2, "disagree": 0}, "on_each_pair's_order": {"agree": 1, "disagree": 0}}, "r²SCAN against r²SCAN+rVV10": {"on_each_member's_sign": {"agree": 2, "disagree": 0}, "on_each_pair's_order": {"agree": 1, "disagree": 0}, "mean_difference": 0.25, "mean_absolute_difference_as_percent_of_the_mean_size": 2.8, "mean_absolute_difference_in_changes_between_members_as_percent_of_their_mean_size": 9.7}, "PBEsol against r²SCAN+rVV10": {"on_each_member's_sign": {"agree": 2, "disagree": 0}, "on_each_pair's_order": {"agree": 1, "disagree": 0}, "mean_difference": -2.1, "mean_absolute_difference_as_percent_of_the_mean_size": 4.3, "mean_absolute_difference_in_changes_between_members_as_percent_of_their_mean_size": 6.5}, "LDA against r²SCAN+rVV10": {"on_each_member's_sign": {"agree": 2, "disagree": 0}, "on_each_pair's_order": {"agree": 1, "disagree": 0}, "mean_difference": -5.55, "mean_absolute_difference_as_percent_of_the_mean_size": 11.5, "mean_absolute_difference_in_changes_between_members_as_percent_of_their_mean_size": 1.8}, "HSE06 against r²SCAN+rVV10": {"on_each_member's_sign": {"agree": 2, "disagree": 0}, "on_each_pair's_order": {"agree": 1, "disagree": 0}, "mean_difference": -0.2, "mean_absolute_difference_as_percent_of_the_mean_size": 5.4, "mean_absolute_difference_in_changes_between_members_as_percent_of_their_mean_size": 18.7}}}, {"quantity": "the barrier to uniform reversal across the cation planes, in meV per formula unit", "methods_and_checks": ["DFT, from structures that the learned potential PET-MAD proposed. Each semilocal functional has its own relaxations, and any other method is a single point on those of r²SCAN+rVV10. A barrier is its top over the starting state, so it leaves out the larger climb from any lower structure on the way. Barriers have no measured values. The nearest checks against measurements follow, for r²SCAN+rVV10. The steepest slope of a uniform reversal's energy against its polarisation, on the route where it's least, against the coercive fields along c of (111) HfO2 films with Ce, Y or Zr: 7.7 times as large on 5 values (mark 50%). This missed our marks. Films switch by nuclei and moving walls."], "members": [{"member": "n = 0 (Hf16Zr16O64)", "r²SCAN+rVV10": 148.2, "r²SCAN": 161.8, "PBEsol": 152.4, "LDA": 148.3, "HSE06": 181.5}, {"member": "n = 1 (Zr15Hf14La2GeO63)", "r²SCAN+rVV10": 138.4, "r²SCAN": 149.1, "PBEsol": 139.8, "LDA": 137.3, "HSE06": 164.8}, {"member": "n = 2 (Hf13Zr13La4Ge2O62)", "note": "Its own record lists a doubt. On the route across the cation planes, in r²SCAN+rVV10, r²SCAN, PBEsol and LDA, an atom ends on another site than its own, as when it fills a vacancy. That hop is part of the route's energies and of the charge that it moves.", "r²SCAN+rVV10": 186.2, "r²SCAN": 197.2, "PBEsol": 180.3, "LDA": 178.8, "HSE06": 209.8}], "agreement": {"margin": 2.0, "all methods": {"on_each_member's_sign": {"agree": 3, "disagree": 0}, "on_each_pair's_order": {"agree": 3, "disagree": 0}}, "r²SCAN against r²SCAN+rVV10": {"on_each_member's_sign": {"agree": 3, "disagree": 0}, "on_each_pair's_order": {"agree": 3, "disagree": 0}, "mean_difference": 11.8, "mean_absolute_difference_as_percent_of_the_mean_size": 7.5, "mean_absolute_difference_in_changes_between_members_as_percent_of_their_mean_size": 6.1}, "PBEsol against r²SCAN+rVV10": {"on_each_member's_sign": {"agree": 3, "disagree": 0}, "on_each_pair's_order": {"agree": 3, "disagree": 0}, "mean_difference": -0.1, "mean_absolute_difference_as_percent_of_the_mean_size": 2.4, "mean_absolute_difference_in_changes_between_members_as_percent_of_their_mean_size": 21.1}, "LDA against r²SCAN+rVV10": {"on_each_member's_sign": {"agree": 3, "disagree": 0}, "on_each_pair's_order": {"agree": 3, "disagree": 0}, "mean_difference": -2.8, "mean_absolute_difference_as_percent_of_the_mean_size": 1.8, "mean_absolute_difference_in_changes_between_members_as_percent_of_their_mean_size": 15.7}, "HSE06 against r²SCAN+rVV10": {"on_each_member's_sign": {"agree": 3, "disagree": 0}, "on_each_pair's_order": {"agree": 3, "disagree": 0}, "mean_difference": 27.8, "mean_absolute_difference_as_percent_of_the_mean_size": 17.6, "mean_absolute_difference_in_changes_between_members_as_percent_of_their_mean_size": 20.3}}}, {"quantity": "the barrier on the lowest free path found, in meV per formula unit", "methods_and_checks": ["DFT, from structures that the learned potential PET-MAD proposed. Each semilocal functional has its own relaxations, and any other method is a single point on those of r²SCAN+rVV10. A barrier is its top over the starting state, so it leaves out the larger climb from any lower structure on the way. On a free path the rows of atoms needn't reverse in step, so its barrier depends on the cell's size. The main method is r²SCAN+rVV10. The other methods have only the saddle that is highest in the main one. Barriers have no measured values. The nearest checks against measurements follow, for r²SCAN+rVV10. The steepest slope of a uniform reversal's energy against its polarisation, on the route where it's least, against the coercive fields along c of (111) HfO2 films with Ce, Y or Zr: 7.7 times as large on 5 values (mark 50%). This missed our marks. Films switch by nuclei and moving walls."], "members": [{"member": "n = 0 (Hf16Zr16O64)", "r²SCAN+rVV10": 56.8, "r²SCAN": 61.4, "PBEsol": 56.3, "LDA": 55.9}, {"member": "n = 1 (Zr15Hf14La2GeO63)", "note": "The free path began as the route by the tetragonal structure. Its own record lists a doubt. On the route by the tetragonal structure, in r²SCAN+rVV10, r²SCAN, PBEsol and LDA, an atom ends on another site than its own, as when it fills a vacancy. That hop is part of the route's energies and of the charge that it moves.", "r²SCAN+rVV10": 20.2, "r²SCAN": 23.2, "PBEsol": 21.1, "LDA": 15.7, "HSE06": 25.0}, {"member": "n = 2 (Hf13Zr13La4Ge2O62)", "note": "Not every route had a reversed state to search towards. The free path began as the route across the cation planes. Its own record lists a doubt. On the route across the cation planes, in r²SCAN+rVV10, r²SCAN, PBEsol and LDA, an atom ends on another site than its own, as when it fills a vacancy. That hop is part of the route's energies and of the charge that it moves.", "r²SCAN+rVV10": 93.8, "r²SCAN": 97.5, "PBEsol": 89.3, "LDA": 89.2, "HSE06": 103.0}]}, {"quantity": "the polarisation that reverses by the tetragonal structure, in μC/cm²", "methods_and_checks": ["DFT, from structures that the learned potential PET-MAD proposed. Each semilocal functional has its own relaxations, and any other method is a single point on those of r²SCAN+rVV10. The nearest checks against measurements follow, for r²SCAN+rVV10. The polarisation by the tetragonal route, against spontaneous ones inferred from Y-doped HfO2 films: 12% off on 3 values (mark 20%). This met our marks. That polarisation, against √3 times the remanent one of (111) HfO2 films with Ce, Y or Zr: 2.1 times as large on 5 values (mark 20%); the changes are 46% off; 2 of 2 go the right way. This missed our marks. A remanent value counts only the part of a film that is polar and switches."], "members": [{"member": "n = 0 (Hf16Zr16O64)", "r²SCAN+rVV10": 53.8, "r²SCAN": 52.0, "PBEsol": 54.5, "LDA": 56.7}, {"member": "n = 1 (Zr15Hf14La2GeO63)", "note": "Its own record lists a doubt. On the route by the tetragonal structure, in r²SCAN+rVV10, r²SCAN, PBEsol and LDA, an atom ends on another site than its own, as when it fills a vacancy. That hop is part of the route's energies and of the charge that it moves.", "r²SCAN+rVV10": 46.7, "r²SCAN": 45.0, "PBEsol": 47.5, "LDA": 49.5}, {"member": "n = 2 (Hf13Zr13La4Ge2O62)", "note": "No value, as the reversed state relaxed to a structure nearer to the tetragonal phase."}], "agreement": {"margin": 0.3, "all methods": {"on_each_member's_sign": {"agree": 2, "disagree": 0}, "on_each_pair's_order": {"agree": 1, "disagree": 0}}, "r²SCAN against r²SCAN+rVV10": {"on_each_member's_sign": {"agree": 2, "disagree": 0}, "on_each_pair's_order": {"agree": 1, "disagree": 0}, "mean_difference": -1.75, "mean_absolute_difference_as_percent_of_the_mean_size": 3.5, "mean_absolute_difference_in_changes_between_members_as_percent_of_their_mean_size": 1.4}, "PBEsol against r²SCAN+rVV10": {"on_each_member's_sign": {"agree": 2, "disagree": 0}, "on_each_pair's_order": {"agree": 1, "disagree": 0}, "mean_difference": 0.75, "mean_absolute_difference_as_percent_of_the_mean_size": 1.5, "mean_absolute_difference_in_changes_between_members_as_percent_of_their_mean_size": 1.4}, "LDA against r²SCAN+rVV10": {"on_each_member's_sign": {"agree": 2, "disagree": 0}, "on_each_pair's_order": {"agree": 1, "disagree": 0}, "mean_difference": 2.85, "mean_absolute_difference_as_percent_of_the_mean_size": 5.7, "mean_absolute_difference_in_changes_between_members_as_percent_of_their_mean_size": 1.4}}}, {"quantity": "the polarisation that reverses across the cation planes, in μC/cm²", "methods_and_checks": ["DFT, from structures that the learned potential PET-MAD proposed. Each semilocal functional has its own relaxations, and any other method is a single point on those of r²SCAN+rVV10. The nearest checks against measurements follow, for r²SCAN+rVV10. The polarisation by the tetragonal route, against spontaneous ones inferred from Y-doped HfO2 films: 12% off on 3 values (mark 20%). This met our marks. That polarisation, against √3 times the remanent one of (111) HfO2 films with Ce, Y or Zr: 2.1 times as large on 5 values (mark 20%); the changes are 46% off; 2 of 2 go the right way. This missed our marks. A remanent value counts only the part of a film that is polar and switches."], "members": [{"member": "n = 0 (Hf16Zr16O64)", "r²SCAN+rVV10": 67.3, "r²SCAN": 68.5, "PBEsol": 67.0, "LDA": 66.7}, {"member": "n = 1 (Zr15Hf14La2GeO63)", "r²SCAN+rVV10": 69.5, "r²SCAN": 70.6, "PBEsol": 69.3, "LDA": 69.4}, {"member": "n = 2 (Hf13Zr13La4Ge2O62)", "note": "Its own record lists a doubt. On the route across the cation planes, in r²SCAN+rVV10, r²SCAN, PBEsol and LDA, an atom ends on another site than its own, as when it fills a vacancy. That hop is part of the route's energies and of the charge that it moves.", "r²SCAN+rVV10": 75.5, "r²SCAN": 76.2, "PBEsol": 75.7, "LDA": 76.5}], "agreement": {"margin": 0.3, "all methods": {"on_each_member's_sign": {"agree": 3, "disagree": 0}, "on_each_pair's_order": {"agree": 3, "disagree": 0}}, "r²SCAN against r²SCAN+rVV10": {"on_each_member's_sign": {"agree": 3, "disagree": 0}, "on_each_pair's_order": {"agree": 3, "disagree": 0}, "mean_difference": 1.0, "mean_absolute_difference_as_percent_of_the_mean_size": 1.4, "mean_absolute_difference_in_changes_between_members_as_percent_of_their_mean_size": 6.1}, "PBEsol against r²SCAN+rVV10": {"on_each_member's_sign": {"agree": 3, "disagree": 0}, "on_each_pair's_order": {"agree": 3, "disagree": 0}, "mean_difference": -0.1, "mean_absolute_difference_as_percent_of_the_mean_size": 0.3, "mean_absolute_difference_in_changes_between_members_as_percent_of_their_mean_size": 6.1}, "LDA against r²SCAN+rVV10": {"on_each_member's_sign": {"agree": 3, "disagree": 0}, "on_each_pair's_order": {"agree": 3, "disagree": 0}, "mean_difference": 0.1, "mean_absolute_difference_as_percent_of_the_mean_size": 0.8, "mean_absolute_difference_in_changes_between_members_as_percent_of_their_mean_size": 19.5}}}]}